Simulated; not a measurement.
{"formula": "Mg30MnNbO32", "space_group": "P4/mmm", "property": "refractive index and optical absorption", "method": {"name": "r²SCAN+U by independent particles, moved to HSE06's gap, without excitons, local fields, phonons or spin–orbit coupling", "program": "dft", "known_error": "We have no test on magnets, and in our tests on 54 other crystals with direct gaps over 1.2 eV, it missed the refractive index measured below the gap by 3% on average."}, "notes": ["In a magnet one shift for all transitions is crude, and those within an ion's own shell, which colour many such crystals, are missing.", "The onsets share the error of HSE06's gap. In our tests on 44 magnetic insulators of 3d metals, HSE06 missed the measured gap, mostly an edge of absorption, by 0.7 eV on average, and was usually too wide.", "The remaining notes are on the crystal's structure and ground state.", "r²SCAN+U can choose the wrong magnetic order, or give one to a crystal that really has none."], "caution": "Some of these results are doubtful; see the notes after them.", "values": {"refractive_index_at_long_wavelengths": 1.74, "electronic_permittivity": 3.04, "refractive_index_at_589_nm": 1.76, "refractive_index_at_589_nm_by_polarisation": {"across c": 1.77, "along c": 1.76}, "birefringence_at_long_wavelengths": 0.003, "birefringence_at_589_nm": 0.005, "abbe_number": null, "onset_of_direct_absorption_at_1_per_μm_eV": 3.21, "onset_above_band_gap_eV": 1.1, "onset_of_direct_absorption_at_10_per_μm_eV": 6.51, "direct_absorption_at_589_nm_per_μm": 0, "efficiency_of_an_ideal_solar_cell_0.5_μm_thick_by_direct_absorption_percent": 0.6}, "structure": {"cell": {"a": 8.465, "c": 8.464}, "sites": [["Mg", "1a", 0, 0, 0], ["Mg", "1c", 0.5, 0.5, 0], ["Mg", "2e", 0, 0.5, 0.5], ["Mg", "2f", 0, 0.5, 0], ["Mg", "4j", 0.2499, 0.2499, 0], ["Mg", "4k", 0.249, 0.249, 0.5], ["Mg", "8s", 0.2508, 0, 0.2488], ["Mg", "8t", 0.248, 0.5, 0.2479], ["Mn", "1b", 0, 0, 0.5], ["Nb", "1d", 0.5, 0.5, 0.5], ["O", "2g", 0, 0, 0.243], ["O", "2h", 0.5, 0.5, 0.2375], ["O", "4i", 0, 0.5, 0.2475], ["O", "4l", 0.2504, 0, 0], ["O", "4m", 0.2551, 0, 0.5], ["O", "4n", 0.2486, 0.5, 0], ["O", "4o", 0.2381, 0.5, 0.5], ["O", "8r", 0.25, 0.25, 0.2503]], "relaxed_in": "r²SCAN+U (U = 1.7 eV on Mn)", "starting_structure": "a calculated one from the Materials Project"}, "ground_state": {"method": "r²SCAN+U", "program": "dft", "energy_above_hull_meV_per_atom": 56, "magnetic_order": "ferrimagnetic", "kind_of_order_is_decided_in_this_method": false}, "notes_on_the_results": {"notes": ["Every transition is moved up by 0.71 eV, which makes the least direct gap 2.16 eV, as in HSE06. The band gap in HSE06 is 2.11 eV, and without phonons nothing is absorbed between the two. The calculated cell is nearly 32 copies of a smaller one, whose bands it folds together, so the least direct gap here may be an indirect gap of that smaller cell.", "The transition across r²SCAN+U's least direct gap, at Γ in this cell's folded zone, is forbidden or nearly so: its Kane energy 2|p|²/m is under 0.01 eV. No transition at that point up to 3.0 eV higher has a mean Kane energy of 1 eV.", "Direct absorption that is under 1 per μm, but can still matter in a thick piece, begins at the least direct gap of 2.16 eV.", "Some polarisation reaches 1 per μm at 3.20 eV, but from 3.32 to 5.22 eV none does, and only at 5.26 eV do they all. By axis, it is first reached at 3.20 eV across c and 5.26 eV along c. In between, the strongest absorption falls back to 0.02 per μm, at 3.85 eV.", "Up to 9 eV, the mean ε₂, smoothed by 0.1 eV, has a peak of 0.12 at 3.3 eV.", "The mean index rises by 0.0158 from 656 to 486 nm, for an Abbe number of 48.3, which doesn't count, since the crystal absorbs at or near those wavelengths.", "Sunlight (AM1.5G) offers 12.3 mA/cm² above the band gap of 2.11 eV, of which a film 500 nm thick on a mirror, with no reflection at its front, absorbs 0.4. With only the radiative loss of a perfect absorber with that gap, a film's efficiency would be 0.6%.", "A weaker band lies below the main absorption, and the onset at 1 per μm may be either's.", "HSE06 can hold up moments and open a false gap in a compound of a 4d or 5d metal that is really a metal, as many ruthenates and molybdates are.", "The remaining notes are on the crystal's structure and ground state.", "The lowest calculated mixture of competing phases rests on the fitted energy of Mn, with which that metal's compounds are usually off by 0.1 eV for each of its atoms, and seldom by over 0.3. Alloys and other metal-rich compounds of Mn are left out in r²SCAN+U, and one of them might lower the mixture.", "The magnetic order is undecided, since the lowest states are too close to rank with confidence.", "The crystal has moments on Nb, which has no U, and in our tests on such compounds the gap in r²SCAN+U was typically a third of HSE06's."]}, "run_times": {"this_property": ["HSE06 single point with band energies (64 atoms, 8 k-points, bands at 2 k-points, spin-polarised): 49 s on 32 vCPUs (AMD EPYC).", "r²SCAN+U single point with independent-particle optics (64 atoms, 150 k-points, 421 bands, k·p interpolation between the k-points, spin-polarised): 5.1 min on 16 vCPUs (Intel Xeon).", "r²SCAN+U single point with independent-particle optics (64 atoms, 150 k-points, 1 k-point for the optics, 86 empty bands, spin-polarised): 15 s on one H100 GPU.", "Together these used 1.8 vCPU-hours and 15 s of an H100."]}}